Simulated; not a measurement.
{"material": "amorphous SiO₂/largely crystalline HfO₂ with an oxide layer of 50% Ba and 50% Nb", "family": "dipole layers between amorphous silica and largely crystalline hafnia", "design": {"dopant": "Ba", "codopant": "Nb", "share": 50}, "added_cations_1e14_per_cm2": {"Ba": 3.63, "Nb": 3.63}, "method": "Learned potentials made this structure. NEP89 quenched the two films, and PET-MAD relaxed them, and then, with every mass set to 25 u, melted the middle of the stack at 5000 K, held it at 3200 K for 4.5 ps, cooled it to 1400 K in 9 ps and then to 100 K, and relaxed it. r²SCAN at 500 eV (PAW, Γ point, dipole correction) then relaxed it for up to 12 steps, towards 0.12 eV/Å. Atoms tagged 0 stayed where the potentials put them, and those tagged 2 moved as one body. The undoped stacks' and crystalline oxides' values were calculated beforehand in the DFT code, with the same PAW files. A threshold shift is the vacuum step of a blank, which is the same stack with a layer of HfO₂, less this stack's.", "check_against_measurements": "This method missed its check: for six elements, differences between mean shifts were 0.32 V off, where 0.25 was allowed and predicting no change gives 0.44. That supports a large change's direction, and not its size. The other quantities are unchecked. No measured shift was compared for Ba. No measured shift was compared for Nb.", "limits": "There is no silicon channel, gate metal or fixed charge, and the layer was put at the interface by hand. The potentials have no explicit long-range electrostatics. PET-MAD's energies favour large dipoles more than r²SCAN's do, so it probably exaggerates differences between layers. The slab's free faces can set its gap. The melt's height is fixed by an assumed volume for each oxide, which the added thickness mostly repeats.", "note": "This is one small glass. Its step scatters from glass to glass by 0.6 to 1.2 V, depending on the layer, so only the mean of many is a prediction. A state's shares are as the DFT code divides it among the atoms, and another division would give other shares.", "zero_of_the_shifts": "The blank only adds HfO₂ to HfO₂, which should shift nothing, yet its vacuum step lies 0.26 ± 0.05 V from that of the stack with no layer, for an unknown cause. So the zero of these shifts is unsure by about that much, and those from the blank were mostly more negative than the measured ones.", "threshold_shift_of_all_cells_V": {"mean": -0.804, "standard_error": 0.074, "cells": 128, "mean_from_the_stack_with_no_layer": -0.539}, "r2SCAN": {"vacuum_step_hafnia_less_silica_eV": -0.588, "slab_gap_eV": 3.356, "highest_filled_state_shares": {"Si": 0.0, "O": 0.95, "Hf": 0.04, "Ba": 0.0, "Nb": 0.01}, "lowest_empty_state_shares": {"Si": 0.0, "O": 0.32, "Hf": 0.06, "Ba": 0.01, "Nb": 0.61}, "threshold_shift_V": -0.956, "largest_force_left_eV_per_angstrom": 0.119, "dopants": {"Ba": {"effective_coordination_number": 5.99, "oxygen_bond_angstrom": 2.765, "share_of_its_oxygens_on_Si": 0.32, "share_of_its_oxygens_on_Hf": 0.53}, "Nb": {"effective_coordination_number": 4.82, "oxygen_bond_angstrom": 1.946, "share_of_its_oxygens_on_Si": 0.0, "share_of_its_oxygens_on_Hf": 0.74}}, "Si_O_Si_bridges": 46, "oxygens_on_one_Si": 4, "O_O_bonds": 0}, "structure_from_the_learned_potentials": {"cell_angstrom": [10.5, 10.5, 30.0], "elements": "Si O Si Si Si O O O O Si O O Si O O O O O Si O O Si O O Si Si O Si O Si O O O O Si O O Si O Si O O O Si Si O Si Si Si O Si O O O Si O O O O O O O O Si O O O O O Si O O Hf O Hf O O O O O O Hf O O O Hf Hf O Hf O O Hf Hf Hf O O Hf O Hf O O Hf Hf Hf O Hf O O O Hf O O Hf Hf Hf O O O O O O Hf O O Hf O O O O O O O O O O Hf O O Hf Hf O O O O Ba Nb Ba O O Ba O O O O O Ba O O O Nb Nb O O O Nb O", "tags": "0000100111000100000111001101100111011011100001101100001110011011110010002212121222122121222221112111211221222211221221211221112222211111121111111111111111111111111111", "positions_angstrom": [[8.664, 9.329, 6.392], [10.185, 8.838, 6.331], [7.684, 6.596, 6.245], [7.259, 2.282, 8.671], [8.941, 8.506, 11.317], [2.057, 10.131, 6.313], [5.978, 1.662, 7.877], [2.383, 5.782, 11.507], [4.206, 7.532, 12.091], [2.806, 2.355, 9.258], [9.453, 3.037, 5.398], [3.985, 9.291, 7.788], [4.941, 5.082, 6.418], [10.26, 0.185, 9.568], [10.035, 4.465, 7.647], [1.264, 8.725, 8.377], [8.048, 9.364, 7.912], [1.68, 3.224, 8.444], [7.469, 8.053, 8.712], [3.661, 10.32, 12.479], [3.502, 7.343, 9.576], [2.383, 0.447, 11.684], [6.226, 5.941, 5.902], [8.746, 0.332, 5.782], [5.22, 4.403, 9.37], [3.7, 6.492, 10.934], [8.416, 2.32, 7.556], [9.156, 0.83, 10.615], [4.114, 3.256, 9.472], [5.539, 1.998, 6.332], [4.389, 0.881, 6.061], [8.742, 6.184, 14.747], [10.348, 8.234, 10.561], [7.827, 1.372, 9.87], [3.386, 0.126, 7.103], [2.583, 1.734, 10.727], [0.426, 4.946, 10.062], [2.026, 5.938, 6.266], [8.72, 10.082, 11.573], [4.734, 9.149, 12.047], [6.701, 3.707, 9.308], [6.88, 1.986, 5.409], [7.811, 8.13, 5.644], [4.512, 8.522, 9.09], [0.859, 4.606, 8.561], [9.778, 2.011, 11.496], [0.34, 2.281, 12.738], [1.22, 8.806, 6.755], [0.965, 4.974, 11.59], [4.95, 5.414, 10.669], [9.922, 4.499, 6.018], [8.8, 5.603, 5.623], [1.813, 5.718, 7.867], [5.887, 7.891, 8.571], [9.829, 6.69, 13.61], [1.272, 3.528, 12.194], [5.897, 9.109, 13.132], [4.932, 5.23, 8.022], [3.539, 5.602, 5.8], [1.938, 9.716, 10.721], [1.3, 0.931, 12.775], [0.9, 5.006, 5.502], [4.916, 9.395, 10.423], [0.708, 9.355, 9.749], [7.801, 7.958, 10.294], [8.85, 7.716, 12.73], [4.967, 3.49, 6.108], [1.839, 7.519, 6.013], [10.274, 5.608, 12.485], [8.409, 1.913, 5.985], [7.998, 6.759, 7.86], [3.024, 1.074, 8.346], [6.245, 5.274, 23.076], [7.357, 3.525, 22.785], [2.013, 8.788, 19.232], [10.078, 0.022, 22.588], [7.817, 8.986, 17.184], [7.688, 1.776, 24.599], [6.025, 1.85, 20.852], [4.879, 1.772, 24.551], [10.077, 3.518, 22.584], [3.581, 0.022, 24.174], [3.332, 7.072, 18.597], [2.109, 0.021, 22.782], [7.359, 0.027, 22.786], [1.864, 5.216, 19.015], [0.994, 1.772, 23.065], [5.966, 5.339, 20.828], [0.995, 8.772, 23.067], [2.437, 8.773, 24.597], [2.436, 1.774, 24.591], [8.833, 3.522, 24.172], [0.995, 5.271, 23.066], [4.505, 0.023, 20.396], [3.522, 1.753, 20.449], [5.914, 3.48, 18.892], [6.246, 8.776, 23.074], [0.754, 7.096, 19.072], [9.872, 7.002, 20.499], [8.418, 6.998, 18.822], [4.829, 0.025, 22.591], [4.563, 7.013, 20.479], [9.966, 3.47, 20.455], [8.832, 0.024, 24.174], [7.69, 5.273, 24.602], [8.074, 6.972, 16.634], [10.131, 1.773, 24.544], [4.88, 5.273, 24.55], [2.108, 7.022, 22.784], [6.243, 1.775, 23.075], [0.615, 1.765, 20.939], [3.384, 5.382, 20.635], [3.582, 7.021, 24.176], [3.579, 3.522, 24.174], [9.919, 0.096, 20.554], [10.076, 7.021, 22.584], [4.879, 8.772, 24.547], [5.995, 8.696, 20.884], [2.436, 5.272, 24.596], [8.75, 5.272, 20.682], [7.1, 1.932, 17.258], [8.835, 7.022, 24.175], [7.689, 8.778, 24.601], [6.096, 0.07, 19.039], [4.408, 3.544, 20.378], [3.281, 3.821, 18.72], [4.828, 7.022, 22.591], [10.131, 5.27, 24.541], [4.828, 3.522, 22.592], [2.108, 3.524, 22.779], [10.131, 8.767, 24.543], [3.432, 10.147, 18.717], [0.755, 8.841, 20.956], [3.432, 8.691, 20.751], [5.86, 7.144, 18.715], [7.282, 8.846, 19.274], [0.73, 5.22, 20.891], [7.357, 7.026, 22.791], [1.385, 7.303, 16.096], [7.327, 5.168, 19.276], [0.554, 10.329, 18.898], [8.588, 1.7, 20.715], [1.498, 5.592, 16.974], [4.645, 5.032, 16.695], [5.871, 10.271, 15.65], [4.631, 6.789, 17.057], [6.318, 6.428, 13.433], [6.503, 3.609, 15.092], [10.184, 2.613, 14.114], [9.274, 3.321, 16.197], [8.737, 8.77, 20.645], [3.453, 7.602, 15.882], [8.404, 3.402, 19.039], [9.886, 7.859, 16.475], [9.927, 0.516, 16.273], [2.237, 1.718, 17.844], [7.474, 5.157, 17.224], [1.381, 9.028, 17.142], [0.538, 3.688, 18.776], [5.738, 3.253, 16.663], [7.233, 1.776, 19.313], [8.613, 0.084, 18.853], [4.492, 1.974, 16.318], [0.691, 7.254, 14.227], [9.875, 9.676, 17.366], [6.153, 7.37, 15.941]]}, "structure_after_r2SCAN": {"cell_angstrom": [10.5, 10.5, 30.0], "elements": "Si O Si Si Si O O O O Si O O Si O O O O O Si O O Si O O Si Si O Si O Si O O O O Si O O Si O Si O O O Si Si O Si Si Si O Si O O O Si O O O O O O O O Si O O O O O Si O O Hf O Hf O O O O O O Hf O O O Hf Hf O Hf O O Hf Hf Hf O O Hf O Hf O O Hf Hf Hf O Hf O O O Hf O O Hf Hf Hf O O O O O O Hf O O Hf O O O O O O O O O O Hf O O Hf Hf O O O O Ba Nb Ba O O Ba O O O O O Ba O O O Nb Nb O O O Nb O", "tags": "0000100111000100000111001101100111011011100001101100001110011011110010002212121222122121222221112111211221222211221221211221112222211111121111111111111111111111111111", "positions_angstrom": [[8.664, 9.329, 6.392], [10.185, 8.838, 6.331], [7.684, 6.596, 6.245], [7.259, 2.282, 8.671], [8.934, 8.578, 11.277], [2.057, 10.131, 6.313], [5.978, 1.662, 7.877], [2.434, 5.811, 11.504], [4.281, 7.57, 12.067], [2.804, 2.353, 9.263], [9.453, 3.037, 5.398], [3.985, 9.291, 7.788], [4.941, 5.082, 6.418], [10.259, 0.192, 9.476], [10.035, 4.465, 7.647], [1.264, 8.725, 8.377], [8.048, 9.364, 7.912], [1.68, 3.224, 8.444], [7.469, 8.053, 8.712], [3.644, 10.318, 12.478], [3.507, 7.347, 9.575], [2.366, 0.458, 11.698], [6.226, 5.941, 5.902], [8.746, 0.332, 5.782], [5.22, 4.405, 9.369], [3.747, 6.52, 10.939], [8.416, 2.32, 7.556], [9.198, 0.869, 10.537], [4.109, 3.262, 9.464], [5.539, 1.998, 6.332], [4.389, 0.881, 6.061], [8.993, 6.306, 14.675], [10.313, 8.253, 10.498], [7.818, 1.37, 9.861], [3.386, 0.126, 7.103], [2.604, 1.73, 10.728], [0.448, 4.97, 10.052], [2.026, 5.938, 6.266], [8.787, 10.159, 11.548], [4.765, 9.199, 12.006], [6.702, 3.705, 9.307], [6.88, 1.986, 5.409], [7.811, 8.13, 5.644], [4.512, 8.522, 9.09], [0.859, 4.606, 8.561], [9.874, 2.083, 11.311], [0.33, 2.348, 12.636], [1.22, 8.806, 6.755], [1.019, 5.011, 11.564], [4.977, 5.425, 10.654], [9.922, 4.499, 6.018], [8.8, 5.603, 5.623], [1.813, 5.718, 7.867], [5.887, 7.891, 8.571], [9.972, 6.835, 13.484], [1.336, 3.566, 12.158], [6.02, 9.249, 12.959], [4.932, 5.23, 8.022], [3.539, 5.602, 5.8], [1.892, 9.738, 10.736], [1.275, 0.989, 12.762], [0.9, 5.006, 5.502], [4.875, 9.452, 10.378], [0.7, 9.372, 9.729], [7.771, 8.017, 10.295], [8.884, 7.8, 12.684], [4.967, 3.49, 6.108], [1.839, 7.519, 6.013], [10.33, 5.672, 12.423], [8.409, 1.913, 5.985], [7.998, 6.759, 7.86], [3.024, 1.074, 8.346], [6.449, 5.662, 22.726], [7.561, 3.912, 22.436], [2.221, 9.16, 18.889], [10.282, 0.41, 22.238], [8.032, 9.374, 16.868], [7.891, 2.163, 24.25], [6.231, 2.227, 20.516], [5.082, 2.16, 24.202], [10.281, 3.905, 22.234], [3.785, 0.41, 23.825], [3.526, 7.429, 18.247], [2.313, 0.409, 22.433], [7.562, 0.414, 22.436], [2.068, 5.581, 18.671], [1.197, 2.159, 22.715], [6.154, 5.716, 20.492], [1.199, 9.16, 22.718], [2.64, 9.161, 24.248], [2.64, 2.162, 24.241], [9.037, 3.91, 23.823], [1.199, 5.658, 22.716], [4.716, 0.398, 20.052], [3.734, 2.13, 20.075], [6.131, 3.832, 18.572], [6.45, 9.164, 22.724], [0.948, 7.473, 18.71], [10.077, 7.388, 20.152], [8.616, 7.358, 18.494], [5.033, 0.412, 22.242], [4.752, 7.395, 20.141], [10.175, 3.857, 20.119], [9.036, 0.412, 23.825], [7.893, 5.661, 24.252], [8.264, 7.337, 16.384], [10.334, 2.161, 24.194], [5.083, 5.661, 24.201], [2.311, 7.41, 22.434], [6.446, 2.163, 22.725], [0.822, 2.153, 20.593], [3.577, 5.767, 20.302], [3.785, 7.409, 23.826], [3.783, 3.91, 23.825], [10.139, 0.487, 20.208], [10.28, 7.409, 22.234], [5.083, 9.159, 24.198], [6.194, 9.102, 20.536], [2.64, 5.66, 24.247], [8.951, 5.661, 20.361], [7.367, 2.358, 16.919], [9.039, 7.41, 23.826], [7.893, 9.166, 24.252], [6.309, 0.472, 18.685], [4.606, 3.926, 20.039], [3.506, 4.217, 18.364], [5.032, 7.41, 22.241], [10.335, 5.658, 24.191], [5.032, 3.91, 22.242], [2.312, 3.912, 22.43], [10.335, 9.155, 24.194], [3.654, 10.502, 18.374], [0.956, 9.22, 20.602], [3.628, 9.065, 20.415], [6.055, 7.544, 18.378], [7.479, 9.246, 18.944], [0.935, 5.603, 20.53], [7.561, 7.413, 22.441], [1.576, 7.646, 15.782], [7.517, 5.532, 18.973], [0.785, 10.716, 18.557], [8.792, 2.092, 20.38], [1.654, 5.926, 16.628], [4.862, 5.406, 16.301], [6.268, 10.658, 15.237], [4.827, 7.162, 16.71], [6.469, 6.367, 13.345], [6.684, 4.005, 14.698], [10.033, 2.742, 13.906], [9.58, 3.77, 16.039], [8.943, 9.158, 20.288], [3.638, 7.928, 15.524], [8.623, 3.799, 18.715], [10.073, 8.248, 16.116], [10.169, 0.88, 15.95], [2.5, 2.076, 17.493], [7.6, 5.501, 16.917], [1.602, 9.384, 16.81], [0.751, 4.042, 18.43], [5.988, 3.649, 16.314], [7.445, 2.162, 18.982], [8.826, 0.487, 18.52], [4.766, 2.35, 15.983], [0.863, 7.478, 13.922], [10.098, 10.052, 17.04], [6.38, 7.735, 15.638]]}, "run_times": ["melt and quench of 2 cells with the learned potential PET-MAD, 64 runs (166 atoms): 2,887 to 5,037 s each on 4 vCPUs (AMD EPYC, Intel Xeon).", "r²SCAN relaxation, 128 runs (166 atoms): 111 to 1,310 s each on 16 vCPUs (AMD EPYC, Intel Xeon).", "HSE06 single point, 4 runs (166 atoms): 377 to 458 s each on 16 vCPUs (AMD EPYC)."]}